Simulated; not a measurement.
{"formula": "Sc4Mg5Hf", "space_group": "P4/mmm", "property": "magnetic ground state among collinear orders", "method": {"name": "r²SCAN", "program": "dft", "known_error": "On metals with no moment on V to Ni or in an f shell in our tests, it told rightly whether a magnet has a net moment or is an antiferromagnet in 4 of 7, gave moments to 7 of 18 that have no magnetic order, and made weak magnets' moments several times too large. Its competing phases and elements may have used any of our builds. Put on one zero, their energies agreed within 0.13 meV per atom in nine of ten, but about one magnetic run in fifty ended in another state."}, "notes": ["The moments are spins alone, and a site's is that within a sphere whose radius is about 0.4 of its atom's shortest bond.", "A label such as Sc1 counts that element's sites, in the structure's order.", "The values with spin–orbit coupling rest on a further run, with no atom moved and the spins started along c. All the others leave it out."], "caution": "Some of these results are doubtful; see the notes after them.", "structure": {"cell": {"a": 3.54, "c": 18.166}, "sites": [["Sc", "2g", 0, 0, 0.1016], ["Sc", "2g", 0, 0, 0.3064], ["Mg", "1c", 0.5, 0.5, 0], ["Mg", "2h", 0.5, 0.5, 0.2039], ["Mg", "2h", 0.5, 0.5, 0.4046], ["Hf", "1b", 0, 0, 0.5]], "relaxed_in": "r²SCAN", "starting_structure": "a calculated one from the Alexandria database"}, "values": {"magnetic_order": "antiferromagnetic", "kind_of_order_is_decided_in_this_method": false, "net_moment_μB_per_formula_unit": 0.0, "site_moments_μB": {"Sc1": [0.19, -0.19]}, "with_spin_orbit": {"sizes_of_spin_moments_μB": {"Sc": {"from": 0.01, "to": 0.2}}}, "without_it_on_the_same_k_points": {"sizes_of_spin_moments_μB": {"Sc": {"from": 0.01, "to": 0.2}}}, "list_of_orders": [{"order": "the ground state's order (spins opposed in none of the Sc1–Sc1 pairs at 3.54 Å and all at 3.69 Å)", "energy_meV_per_magnetic_atom": -2.1}, {"order": "parallel spins (0.1 μB on Sc)", "energy_meV_per_magnetic_atom": 0}, {"order": "spins opposed in half of the Sc1–Sc1 pairs at 3.54 Å and none at 3.69 Å", "energy_meV_per_magnetic_atom": 2.3}, {"order": "no moments", "energy_meV_per_magnetic_atom": 4.6}]}, "ground_state": {"method": "r²SCAN", "program": "dft", "energy_above_hull_meV_per_atom": 47}, "notes_on_the_results": {"notes": ["By their coarse meshes of k-points, the list's energies can be several meV off.", "The magnetic order is undecided, since the lowest states are too close to rank with confidence. One of them has a net moment of 0.7 μB per formula unit, and the values are for another. Spins are parallel out to 3.54 Å, and opposed in all of the Sc1–Sc1 pairs at 3.69 Å and in none at 5.01 Å. The spins form alternating (001) layers, 3.7 to 14.5 Å apart. DFT often gives a metal weak moments that the real one lacks, so this one's may not be real.", "This is the lowest state found from nine collinear starts. The list's distances and energies, per magnetic atom, are from rougher runs with fewer k-points, on the structure relaxed from parallel spins. With the full k-points, and relaxed only where that promised a gain, this state lies 0.7 meV per magnetic atom below parallel spins. Relaxing this order promised next to no gain, so its structure is the one to which the parallel start relaxed. The atoms that count as magnetic here are half of the Sc."]}}